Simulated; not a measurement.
{"material": "amorphous Si₀.₇Ga₀.₃O₁.₈₅ on SiGe", "family": "amorphous insulators on silicon, germanium and other cubic channels", "design": {"channel": "SiGe", "host": "Si", "guest": "Ga", "share": 0.3, "nitrogen": 0}, "what": "one periodic stack of amorphous Si₀.₇Ga₀.₃O₁.₈₅ and SiGe(001), with two interfaces", "formula": "Ga14Ge44O103Si77", "method": "A stack is periodic, with two abrupt interfaces on SiGe(001), and has no native oxide, interlayer, hydrogen or fixed charge. The insulator has just enough extra anions to take the electrons of the faces' cut bonds. The channel is an unstrained, ordered cell of eight atoms, and not a random alloy. The insulator was melted and quenched between the faces by the learned potential PET-MAD, with every mass set to 25 u, under restraints that keep the channel whole, its back bonds free of anions, the anions apart and the film unpolarised. Then r²SCAN relaxed it for up to about eight steps at one k-point, with the channel's inner planes held, and lined up the two sides by the potentials at their atoms. The insulator's edges are medians over 6 cells of the glass alone, which PET-MAD quenched and r²SCAN relaxed. They are from PBE0 with 1/ε∞ of exact exchange, in one snapshot of PET-MAD's zero-point and 300 K vibrations. The channel's edges are HSE06's at r²SCAN's lattice, with the valence edge raised as spin–orbit coupling raises r²SCAN's. The code is our DFT code, but for the channel's lattice and spin–orbit shift and the glass's ε∞, which are VASP's.", "check_against_measurements": {"summary": "This method failed its check, against internal photoemission from one group on 12 channels and photoemission from seven groups on silicon. Between channels, a change in the insulator's conduction edge over the channel's valence edge was 0.68 eV off (root mean square), where 0.5 was allowed and predicting no change gives 0.70. A change of insulator was 0.69 eV off for electrons, against 0.64, and 0.87 for holes, against 0.92. Without silica, both were about twice as far off as predicting no change. Against internal photoemission, the conduction edges of insulators other than silica lay 0.5 eV too low on silicon, on average, and 0.5 eV too high on germanium. Barriers for holes were 0.7 eV too high on average, and Al₂O₃'s and HfO₂'s on silicon 0.9 to 2.3 eV too high. Nine of the alloy channels weren't compared, SiGe among them. The channel's gap, which the barrier for electrons subtracts, is unchecked, as are the density, the permittivity and the bonds.", "properties": {}}, "caveats": ["The potential feels no long-range field, and it sets where the ions near the interface end up, and so the interface's dipole. Melting eight pairs again in r²SCAN moved their mean barriers by up to 0.7 eV, and the standard errors leave that out.", "A stack has a gap if r²SCAN gives it over 0.3 eV at its one k-point. The others are averaged in, and the mean is unsound if they are the majority.", "By our own rule, a cell is partly crystallised if its cations' strongest Bragg peak is over half a perfect crystal's. Glassy ones have 0.15 to 0.4 of it, and some lie between.", "The hybrid's gaps of these glasses can miss those of real films by about 2 eV either way. Silica's is 9.9 eV against a measured 8.9 (Afanas'ev and Stesmans, 2000)."], "this_stack": {"electron_barrier_ev": 1.54, "hole_barrier_ev": 5.644, "r2scan_gap_at_one_k_point_ev": 0.55}, "mean_of_all_stacks": {"electron_barrier_ev": 2.395, "hole_barrier_ev": 4.782, "percent_with_a_gap": 70.0}, "partly_crystallised": false, "strongest_bragg_peak_of_the_cations": 0.173, "mean_atom_of_the_channel_faces": {"bonds_to_insulator_anions": 2.0, "bonds_to_insulator_cations": 0.062, "bonds_along_the_face": 0.0, "share_with_under_four_bonds": 0.062}, "largest_force_left_ev_angstrom": 0.075, "quench_ps": 13.8, "structure_from_learned_potential": {"lattice_angstrom": [[11.106, 0.0, 0.0], [0.0, 11.106, 0.0], [0.0, 0.0, 33.29]], "sites_fractional": [["Si", 0.0846, 0.9859, 0.4377], ["Ge", 0.2261, 0.2203, 0.4151], ["Si", 0.9914, 0.4938, 0.4306], ["Ge", 0.2955, 0.7862, 0.419], ["Si", 0.5078, 0.0011, 0.406], ["Ge", 0.6953, 0.2219, 0.4233], ["Si", 0.5305, 0.5182, 0.4248], ["Ge", 0.7357, 0.7392, 0.4174], ["Si", 0.1158, 0.3823, 0.382], ["Ge", 0.3711, 0.1231, 0.3693], ["Si", 0.1243, 0.872, 0.3788], ["Ge", 0.3927, 0.6235, 0.3798], ["Si", 0.6106, 0.374, 0.3772], ["Ge", 0.8793, 0.1244, 0.3847], ["Si", 0.6287, 0.8702, 0.3703], ["Ge", 0.8792, 0.6111, 0.38], ["Si", 0.9989, 0.2529, 0.3375], ["Ge", 0.24, 0.9937, 0.3324], ["Si", 0.0013, 0.744, 0.3371], ["Ge", 0.2474, 0.503, 0.3382], ["Si", 0.4997, 0.2512, 0.3325], ["Ge", 0.7556, 0.0074, 0.3347], ["Si", 0.502, 0.7456, 0.3328], ["Ge", 0.745, 0.4952, 0.3356], ["Si", 0.1223, 0.125, 0.2919], ["Ge", 0.3778, 0.375, 0.2919], ["Si", 0.1223, 0.625, 0.2919], ["Ge", 0.3778, 0.875, 0.2919], ["Si", 0.6223, 0.125, 0.2919], ["Ge", 0.8778, 0.375, 0.2919], ["Si", 0.6223, 0.625, 0.2919], ["Ge", 0.8778, 0.875, 0.2919], ["Si", 0.0027, 0.0, 0.2502], ["Ge", 0.2472, 0.25, 0.2502], ["Si", 0.0027, 0.5, 0.2502], ["Ge", 0.2472, 0.75, 0.2502], ["Si", 0.5027, 0.0, 0.2502], ["Ge", 0.7472, 0.25, 0.2502], ["Si", 0.5027, 0.5, 0.2502], ["Ge", 0.7472, 0.75, 0.2502], ["Si", 0.1223, 0.375, 0.2085], ["Ge", 0.3778, 0.125, 0.2085], ["Si", 0.1223, 0.875, 0.2085], ["Ge", 0.3778, 0.625, 0.2085], ["Si", 0.6223, 0.375, 0.2085], ["Ge", 0.8778, 0.125, 0.2085], ["Si", 0.6223, 0.875, 0.2085], ["Ge", 0.8778, 0.625, 0.2085], ["Si", 0.0027, 0.25, 0.1668], ["Ge", 0.2472, 0.0, 0.1668], ["Si", 0.0027, 0.75, 0.1668], ["Ge", 0.2472, 0.5, 0.1668], ["Si", 0.5027, 0.25, 0.1668], ["Ge", 0.7472, 0.0, 0.1668], ["Si", 0.5027, 0.75, 0.1668], ["Ge", 0.7472, 0.5, 0.1668], ["Si", 0.1223, 0.125, 0.1251], ["Ge", 0.3778, 0.375, 0.1251], ["Si", 0.1223, 0.625, 0.1251], ["Ge", 0.3778, 0.875, 0.1251], ["Si", 0.6223, 0.125, 0.1251], ["Ge", 0.8778, 0.375, 0.1251], ["Si", 0.6223, 0.625, 0.1251], ["Ge", 0.8778, 0.875, 0.1251], ["Si", 1.0, 0.0073, 0.0822], ["Ge", 0.2548, 0.2423, 0.0821], ["Si", 0.0048, 0.5004, 0.0827], ["Ge", 0.2409, 0.7551, 0.0832], ["Si", 0.4978, 0.0069, 0.0835], ["Ge", 0.7448, 0.2541, 0.0821], ["Si", 0.5002, 0.5038, 0.0853], ["Ge", 0.7591, 0.7379, 0.0871], ["Si", 0.1295, 0.3749, 0.0439], ["Ge", 0.3909, 0.1319, 0.0338], ["Si", 0.1161, 0.8774, 0.0403], ["Ge", 0.3833, 0.6378, 0.0457], ["Si", 0.6157, 0.3822, 0.0427], ["Ge", 0.8823, 0.1427, 0.0388], ["Si", 0.6274, 0.8683, 0.0548], ["Ge", 0.888, 0.6291, 0.0402], ["Si", 0.038, 0.2438, 0.9977], ["Ge", 0.2329, 0.0088, 0.9965], ["Si", 0.9699, 0.7848, 0.9978], ["Ge", 0.2721, 0.4955, 0.0074], ["Si", 0.4939, 0.2928, 0.9925], ["Ge", 0.7521, 0.9844, 0.0138], ["Si", 0.5287, 0.7467, 0.0089], ["Ge", 0.7243, 0.5311, 0.0046], ["O", 0.368, 0.5433, 0.886], ["Ga", 0.348, 0.3868, 0.8001], ["O", 0.8681, 0.1445, 0.4863], ["Si", 0.4428, 0.0879, 0.6246], ["O", 0.6186, 0.6465, 0.9899], ["Si", 0.1181, 0.8388, 0.7508], ["O", 0.4419, 0.3861, 0.7514], ["O", 0.4666, 0.0152, 0.9219], ["O", 0.4717, 0.0355, 0.5023], ["O", 0.2652, 0.721, 0.4667], ["O", 0.0717, 0.1427, 0.8128], ["O", 0.6309, 0.0288, 0.9808], ["O", 0.7616, 0.1268, 0.5924], ["Si", 0.9167, 0.6861, 0.7172], ["O", 0.7834, 0.5706, 0.6022], ["Ga", 0.6163, 0.2359, 0.9008], ["O", 0.5922, 0.0972, 0.4308], ["Si", 0.9017, 0.6099, 0.6268], ["O", 0.4922, 0.188, 0.8685], ["Ga", 0.7837, 0.9737, 0.5805], ["O", 0.4565, 0.4925, 0.6761], ["Si", 0.5066, 0.6055, 0.6479], ["Si", 0.9263, 0.1379, 0.8189], ["Ga", 0.3374, 0.0374, 0.4717], ["Si", 0.0113, 0.3561, 0.6464], ["O", 0.4747, 0.8411, 0.9756], ["O", 0.6205, 0.574, 0.7602], ["Si", 0.2128, 0.2056, 0.6291], ["Ga", 0.691, 0.8094, 0.6596], ["Si", 0.6944, 0.6903, 0.7746], ["Si", 0.4431, 0.5876, 0.8482], ["O", 0.1024, 0.1317, 0.9049], ["O", 0.7976, 0.7236, 0.7429], ["O", 0.4878, 0.0611, 0.58], ["O", 0.1059, 0.913, 0.8769], ["O", 0.6925, 0.3, 0.4727], ["O", 0.0604, 0.6074, 0.4519], ["Si", 0.014, 0.8957, 0.8361], ["O", 0.6647, 0.1393, 0.7258], ["O", 0.1745, 0.5516, 0.5833], ["O", 0.7099, 0.8598, 0.8549], ["Ga", 0.1804, 0.4396, 0.545], ["Si", 0.163, 0.6354, 0.4861], ["O", 0.1754, 0.7177, 0.7702], ["O", 0.2125, 0.9096, 0.724], ["O", 0.7495, 0.6321, 0.8982], ["O", 0.3456, 0.5936, 0.7353], ["O", 0.4489, 0.0427, 0.7232], ["O", 0.219, 0.5062, 0.4986], ["O", 0.7067, 0.0903, 0.894], ["Si", 0.7455, 0.9533, 0.898], ["O", 0.2193, 0.5014, 0.7927], ["O", 0.6648, 0.2891, 0.7884], ["O", 0.6496, 0.4747, 0.5386], ["Si", 0.5782, 0.0475, 0.7], ["O", 0.2002, 0.9527, 0.4648], ["O", 0.9892, 0.6905, 0.599], ["O", 0.9119, 0.0026, 0.8369], ["Si", 0.6148, 0.9225, 0.8173], ["O", 0.0181, 0.7409, 0.9543], ["Si", 0.1208, 0.2731, 0.9141], ["Si", 0.6954, 0.7009, 0.8597], ["O", 0.1457, 0.116, 0.5988], ["O", 0.5511, 0.1064, 0.6559], ["O", 0.1051, 0.3219, 0.7611], ["O", 0.6544, 0.8706, 0.9253], ["O", 0.5497, 0.5427, 0.6067], ["O", 0.0556, 0.0679, 0.528], ["O", 0.2599, 0.3783, 0.7063], ["O", 0.929, 0.4077, 0.4631], ["O", 0.4837, 0.2635, 0.5346], ["Si", 0.1874, 0.0155, 0.9008], ["Ga", 0.5667, 0.3738, 0.5048], ["Si", 0.1698, 0.2122, 0.7878], ["O", 0.7713, 0.475, 0.9581], ["Si", 0.5539, 0.9413, 0.951], ["O", 0.2023, 0.1607, 0.6769], ["O", 0.5527, 0.6741, 0.8608], ["O", 0.0865, 0.3523, 0.875], ["O", 0.8546, 0.1537, 0.777], ["Ga", 0.8487, 0.3024, 0.4963], ["O", 0.6642, 0.0456, 0.7991], ["O", 0.5632, 0.2532, 0.9535], ["O", 0.357, 0.2076, 0.6229], ["O", 0.0059, 0.8005, 0.723], ["O", 0.1965, 0.797, 0.5914], ["O", 0.7527, 0.6545, 0.8183], ["O", 0.8621, 0.3167, 0.5501], ["Si", 0.1171, 0.6843, 0.5745], ["Si", 0.6701, 0.4846, 0.5862], ["O", 0.9809, 0.5657, 0.7339], ["O", 0.2246, 0.5488, 0.9606], ["O", 0.4109, 0.916, 0.4331], ["O", 0.2218, 0.9628, 0.9447], ["O", 0.1264, 0.1297, 0.9964], ["O", 0.4809, 0.4605, 0.824], ["O", 0.854, 0.9441, 0.5339], ["Si", 0.9537, 0.3779, 0.8561], ["O", 0.1476, 0.3352, 0.6282], ["Ga", 0.2958, 0.0366, 0.7066], ["O", 0.8904, 0.2457, 0.8493], ["O", 0.369, 0.6656, 0.8146], ["O", 0.2912, 0.1107, 0.5388], ["Si", 0.3759, 0.4641, 0.7141], ["O", 0.6966, 0.3519, 0.6055], ["O", 0.6475, 0.9212, 0.696], ["O", 0.3553, 0.9752, 0.6433], ["O", 0.0752, 0.9041, 0.7926], ["O", 0.0311, 0.3095, 0.6928], ["O", 0.8892, 0.4502, 0.8915], ["O", 0.9593, 0.4553, 0.816], ["O", 0.09, 0.1276, 0.4242], ["O", 0.857, 0.876, 0.9939], ["Ga", 0.0497, 0.4788, 0.7729], ["O", 0.9686, 0.9488, 0.4644], ["Si", 0.8069, 0.2638, 0.5912], ["Si", 0.1544, 0.1471, 0.5502], ["O", 0.2593, 0.3027, 0.9235], ["Si", 0.4403, 0.1267, 0.5379], ["O", 0.6124, 0.8112, 0.7859], ["O", 0.4975, 0.9527, 0.8438], ["O", 0.6292, 0.6232, 0.4327], ["O", 0.2797, 0.2516, 0.8155], ["O", 0.1018, 0.6978, 0.5259], ["Si", 0.1595, 0.2713, 0.7127], ["O", 0.396, 0.4034, 0.9817], ["O", 0.4859, 0.4529, 0.4647], ["O", 0.6156, 0.6714, 0.6708], ["Ga", 0.3193, 0.8254, 0.6227], ["O", 0.9126, 0.2731, 0.6258], ["Si", 0.9321, 0.0282, 0.5042], ["Si", 0.7606, 0.4849, 0.9098], ["O", 0.87, 0.6857, 0.6697], ["O", 0.3049, 0.1976, 0.46], ["Si", 0.4426, 0.0544, 0.875], ["O", 0.0303, 0.3009, 0.9527], ["O", 0.1358, 0.2892, 0.5444], ["O", 0.7451, 0.8526, 0.612], ["O", 0.9756, 0.4956, 0.6448], ["O", 0.661, 0.3942, 0.8919], ["O", 0.9614, 0.7685, 0.8527], ["O", 0.3984, 0.7012, 0.6413], ["Ga", 0.9785, 0.8022, 0.9066], ["Si", 0.2831, 0.6283, 0.7774], ["O", 0.8775, 0.9281, 0.9134], ["Ga", 0.59, 0.4264, 0.7779], ["O", 0.2138, 0.1555, 0.7448], ["Si", 0.7083, 0.1599, 0.7712], ["Ga", 0.3123, 0.4553, 0.9268], ["O", 0.2981, 0.0425, 0.8712]]}, "structure_after_r2scan": {"lattice_angstrom": [[11.106, 0.0, 0.0], [0.0, 11.106, 0.0], [0.0, 0.0, 33.29]], "sites_fractional": [["Si", 0.0882, 0.9809, 0.4333], ["Ge", 0.2284, 0.2171, 0.4121], ["Si", 0.993, 0.4972, 0.424], ["Ge", 0.2988, 0.7839, 0.4165], ["Si", 0.513, 0.9955, 0.4025], ["Ge", 0.6941, 0.2214, 0.4205], ["Si", 0.5342, 0.5136, 0.422], ["Ge", 0.7406, 0.7436, 0.4304], ["Si", 0.1216, 0.3819, 0.3804], ["Ge", 0.3742, 0.1207, 0.3678], ["Si", 0.1269, 0.8641, 0.3758], ["Ge", 0.3963, 0.6217, 0.3777], ["Si", 0.6155, 0.3735, 0.3736], ["Ge", 0.8675, 0.1376, 0.3789], ["Si", 0.6393, 0.8581, 0.3734], ["Ge", 0.8702, 0.6245, 0.3812], ["Si", 0.0035, 0.2553, 0.3364], ["Ge", 0.2404, 0.9922, 0.3315], ["Si", 0.9983, 0.7399, 0.3358], ["Ge", 0.2495, 0.503, 0.3367], ["Si", 0.5004, 0.2499, 0.3313], ["Ge", 0.7505, 0.0006, 0.3346], ["Si", 0.5071, 0.7495, 0.3326], ["Ge", 0.7504, 0.5007, 0.3351], ["Si", 0.1223, 0.125, 0.2919], ["Ge", 0.3778, 0.375, 0.2919], ["Si", 0.1223, 0.625, 0.2919], ["Ge", 0.3778, 0.875, 0.2919], ["Si", 0.6223, 0.125, 0.2919], ["Ge", 0.8778, 0.375, 0.2919], ["Si", 0.6223, 0.625, 0.2919], ["Ge", 0.8778, 0.875, 0.2919], ["Si", 0.0027, 0.0, 0.2502], ["Ge", 0.2472, 0.25, 0.2502], ["Si", 0.0027, 0.5, 0.2502], ["Ge", 0.2472, 0.75, 0.2502], ["Si", 0.5027, 0.0, 0.2502], ["Ge", 0.7472, 0.25, 0.2502], ["Si", 0.5027, 0.5, 0.2502], ["Ge", 0.7472, 0.75, 0.2502], ["Si", 0.1223, 0.375, 0.2085], ["Ge", 0.3778, 0.125, 0.2085], ["Si", 0.1223, 0.875, 0.2085], ["Ge", 0.3778, 0.625, 0.2085], ["Si", 0.6223, 0.375, 0.2085], ["Ge", 0.8778, 0.125, 0.2085], ["Si", 0.6223, 0.875, 0.2085], ["Ge", 0.8778, 0.625, 0.2085], ["Si", 0.0027, 0.25, 0.1668], ["Ge", 0.2472, 0.0, 0.1668], ["Si", 0.0027, 0.75, 0.1668], ["Ge", 0.2472, 0.5, 0.1668], ["Si", 0.5027, 0.25, 0.1668], ["Ge", 0.7472, 0.0, 0.1668], ["Si", 0.5027, 0.75, 0.1668], ["Ge", 0.7472, 0.5, 0.1668], ["Si", 0.1223, 0.125, 0.1251], ["Ge", 0.3778, 0.375, 0.1251], ["Si", 0.1223, 0.625, 0.1251], ["Ge", 0.3778, 0.875, 0.1251], ["Si", 0.6223, 0.125, 0.1251], ["Ge", 0.8778, 0.375, 0.1251], ["Si", 0.6223, 0.625, 0.1251], ["Ge", 0.8778, 0.875, 0.1251], ["Si", 0.9983, 0.0079, 0.0814], ["Ge", 0.2533, 0.2422, 0.0815], ["Si", 0.0026, 0.5008, 0.0825], ["Ge", 0.2399, 0.7557, 0.0832], ["Si", 0.4971, 0.0066, 0.0831], ["Ge", 0.7446, 0.254, 0.0817], ["Si", 0.4993, 0.5035, 0.0847], ["Ge", 0.7571, 0.7394, 0.0868], ["Si", 0.1249, 0.3731, 0.043], ["Ge", 0.3864, 0.1285, 0.0322], ["Si", 0.1119, 0.8754, 0.0393], ["Ge", 0.3802, 0.6367, 0.0446], ["Si", 0.6123, 0.3793, 0.0415], ["Ge", 0.8782, 0.1412, 0.0366], ["Si", 0.6242, 0.867, 0.0532], ["Ge", 0.8821, 0.6258, 0.039], ["Si", 0.0347, 0.243, 0.996], ["Ge", 0.2257, 0.0081, 0.9957], ["Si", 0.9637, 0.7821, 0.9978], ["Ge", 0.2665, 0.4943, 0.007], ["Si", 0.4878, 0.2891, 0.9919], ["Ge", 0.7493, 0.981, 0.0119], ["Si", 0.5263, 0.7434, 0.0076], ["Ge", 0.7183, 0.5278, 0.0032], ["O", 0.3597, 0.5426, 0.8854], ["Ga", 0.3389, 0.3879, 0.8008], ["O", 0.8812, 0.146, 0.485], ["Si", 0.4525, 0.0756, 0.6194], ["O", 0.6144, 0.6439, 0.9871], ["Si", 0.1067, 0.8385, 0.7499], ["O", 0.4336, 0.3807, 0.7519], ["O", 0.4608, 0.0094, 0.9197], ["O", 0.4759, 0.0313, 0.4979], ["O", 0.2706, 0.7169, 0.4641], ["O", 0.0609, 0.1374, 0.8063], ["O", 0.6318, 0.0225, 0.9764], ["O", 0.7713, 0.1308, 0.5823], ["Si", 0.9106, 0.6812, 0.7146], ["O", 0.7845, 0.5724, 0.5987], ["Ga", 0.6046, 0.232, 0.8994], ["O", 0.5942, 0.0965, 0.4272], ["Si", 0.9049, 0.6058, 0.6231], ["O", 0.4826, 0.1832, 0.8659], ["Ga", 0.7834, 0.9742, 0.5754], ["O", 0.4648, 0.4864, 0.6772], ["Si", 0.5085, 0.596, 0.6467], ["Si", 0.9171, 0.1337, 0.8158], ["Ga", 0.3399, 0.0338, 0.4681], ["Si", 0.0208, 0.3515, 0.6407], ["O", 0.4705, 0.8352, 0.9734], ["O", 0.6105, 0.5686, 0.7594], ["Si", 0.2223, 0.1986, 0.6266], ["Ga", 0.6886, 0.81, 0.6563], ["Si", 0.6864, 0.6853, 0.7724], ["Si", 0.4344, 0.5883, 0.8481], ["O", 0.0965, 0.1313, 0.9017], ["O", 0.7878, 0.7115, 0.7392], ["O", 0.5056, 0.0615, 0.575], ["O", 0.0963, 0.9119, 0.8762], ["O", 0.6985, 0.2975, 0.4695], ["O", 0.067, 0.6085, 0.4456], ["Si", 0.0037, 0.8919, 0.8368], ["O", 0.6544, 0.1369, 0.7236], ["O", 0.1719, 0.54, 0.5775], ["O", 0.7031, 0.8574, 0.8516], ["Ga", 0.183, 0.4291, 0.5389], ["Si", 0.1654, 0.6304, 0.4812], ["O", 0.1748, 0.7177, 0.7644], ["O", 0.193, 0.9207, 0.7237], ["O", 0.7412, 0.6279, 0.8957], ["O", 0.3473, 0.5916, 0.7347], ["O", 0.4447, 0.0294, 0.7183], ["O", 0.2186, 0.4987, 0.4928], ["O", 0.6968, 0.0879, 0.8897], ["Si", 0.7361, 0.952, 0.8958], ["O", 0.2115, 0.5016, 0.7901], ["O", 0.6548, 0.284, 0.7866], ["O", 0.6475, 0.4746, 0.5362], ["Si", 0.5769, 0.0402, 0.6971], ["O", 0.2023, 0.9504, 0.4615], ["O", 0.9926, 0.6857, 0.595], ["O", 0.9032, 0.9997, 0.8343], ["Si", 0.6063, 0.9173, 0.8152], ["O", 0.0109, 0.7363, 0.9538], ["Si", 0.1142, 0.2723, 0.9123], ["Si", 0.6896, 0.699, 0.8578], ["O", 0.1526, 0.1094, 0.5968], ["O", 0.5576, 0.0938, 0.6521], ["O", 0.0978, 0.3228, 0.7571], ["O", 0.6445, 0.865, 0.9209], ["O", 0.5531, 0.5318, 0.606], ["O", 0.0636, 0.0552, 0.5263], ["O", 0.2592, 0.3822, 0.703], ["O", 0.9334, 0.4085, 0.4568], ["O", 0.4879, 0.2602, 0.5297], ["Si", 0.1803, 0.0136, 0.8998], ["Ga", 0.5713, 0.3724, 0.5012], ["Si", 0.1602, 0.2158, 0.7856], ["O", 0.7626, 0.4713, 0.9558], ["Si", 0.5483, 0.9353, 0.949], ["O", 0.2094, 0.1593, 0.675], ["O", 0.5463, 0.6742, 0.8578], ["O", 0.0772, 0.3496, 0.8727], ["O", 0.8438, 0.1485, 0.7741], ["Ga", 0.8583, 0.3047, 0.4912], ["O", 0.6532, 0.0399, 0.7959], ["O", 0.5526, 0.2493, 0.9515], ["O", 0.3656, 0.1953, 0.6199], ["O", 0.9952, 0.7983, 0.7221], ["O", 0.2042, 0.7833, 0.5854], ["O", 0.7465, 0.6527, 0.816], ["O", 0.8691, 0.33, 0.5447], ["Si", 0.1185, 0.6744, 0.5695], ["Si", 0.6738, 0.4818, 0.5836], ["O", 0.9782, 0.5617, 0.7305], ["O", 0.2194, 0.5467, 0.9597], ["O", 0.4114, 0.9131, 0.4296], ["O", 0.2167, 0.9609, 0.9432], ["O", 0.1251, 0.132, 0.9903], ["O", 0.4721, 0.4609, 0.8235], ["O", 0.8563, 0.94, 0.5296], ["Si", 0.9452, 0.3745, 0.854], ["O", 0.1596, 0.3299, 0.6245], ["Ga", 0.2886, 0.0407, 0.7095], ["O", 0.8833, 0.2425, 0.8456], ["O", 0.3593, 0.6645, 0.8139], ["O", 0.2998, 0.1035, 0.5374], ["Si", 0.3772, 0.4619, 0.714], ["O", 0.7091, 0.3506, 0.602], ["O", 0.6507, 0.9161, 0.6949], ["O", 0.3699, 0.9584, 0.6332], ["O", 0.0651, 0.8931, 0.793], ["O", 0.0348, 0.3057, 0.6873], ["O", 0.8771, 0.4458, 0.8884], ["O", 0.9518, 0.451, 0.8133], ["O", 0.0939, 0.1198, 0.4169], ["O", 0.8521, 0.8735, 0.9901], ["Ga", 0.043, 0.4781, 0.771], ["O", 0.9713, 0.9492, 0.4603], ["Si", 0.8183, 0.2666, 0.5849], ["Si", 0.1617, 0.1371, 0.5479], ["O", 0.2535, 0.302, 0.9197], ["Si", 0.4483, 0.1227, 0.5339], ["O", 0.6055, 0.8074, 0.7828], ["O", 0.488, 0.9483, 0.8409], ["O", 0.6331, 0.6131, 0.4315], ["O", 0.2645, 0.2556, 0.8152], ["O", 0.1008, 0.6892, 0.5211], ["Si", 0.161, 0.2743, 0.7096], ["O", 0.3898, 0.3994, 0.98], ["O", 0.4858, 0.4435, 0.4608], ["O", 0.6149, 0.6718, 0.6673], ["Ga", 0.3268, 0.81, 0.6169], ["O", 0.9271, 0.2669, 0.6183], ["Si", 0.9392, 0.0248, 0.5013], ["Si", 0.7501, 0.4807, 0.908], ["O", 0.8734, 0.6803, 0.6662], ["O", 0.3011, 0.1928, 0.4582], ["Si", 0.4342, 0.049, 0.8732], ["O", 0.024, 0.3013, 0.9506], ["O", 0.1402, 0.2783, 0.5402], ["O", 0.7365, 0.8605, 0.6087], ["O", 0.9793, 0.4895, 0.6392], ["O", 0.6502, 0.3906, 0.8894], ["O", 0.9497, 0.7658, 0.8534], ["O", 0.3934, 0.6823, 0.6386], ["Ga", 0.9675, 0.8006, 0.9075], ["Si", 0.2784, 0.628, 0.7757], ["O", 0.8687, 0.9289, 0.9105], ["Ga", 0.5813, 0.4227, 0.779], ["O", 0.2174, 0.1641, 0.7433], ["Si", 0.6977, 0.1554, 0.7693], ["Ga", 0.3095, 0.452, 0.9274], ["O", 0.2899, 0.0357, 0.869]]}, "definitions": "The barrier for holes is the channel's valence edge less the insulator's, and that for electrons is the insulator's conduction edge less the channel's. By our own rule, the glass's valence edge passes over one filled level for every 20 anions, which in oxides usually puts it 0.2 to 0.7 eV under the highest, and with nitrogen can put it further. Its conduction edge passes over up to as many empty levels that are spread over fewer than ten atoms.", "run_times": ["r²SCAN and HSE06 on the channel's crystal in our DFT code (8 atoms): 40 s on 16 vCPUs (AMD EPYC).", "melt, quench and vibrations of the glass with PET-MAD, 6 runs (114 atoms): 1,283 to 2,801 s each on 4 vCPUs (AMD EPYC, Intel Xeon).", "r²SCAN relaxation of the glass in our DFT code, 6 runs (114 atoms): 145 to 784 s each on 16 vCPUs (AMD EPYC, Intel Xeon).", "levels of the glass in our DFT code, once with HSE06 and twice with dielectric-dependent PBE0, 6 runs (114 atoms): 273 to 791 s each on 16 vCPUs (AMD EPYC, Intel Xeon).", "melt and quench of the insulator on the channel with PET-MAD, 10 runs (238 atoms): 671 to 2,438 s each on 16 vCPUs (AMD EPYC, Intel Xeon).", "r²SCAN relaxation of the stack in our DFT code, 10 runs (238 atoms): 186 to 750 s each on 16 vCPUs (AMD EPYC, Intel Xeon)."]}